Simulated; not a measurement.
{"material": "amorphous SiO₂/largely crystalline HfO₂ with an oxide layer of 75% Ti and 25% Be", "family": "dipole layers between amorphous silica and largely crystalline hafnia", "design": {"dopant": "Ti", "codopant": "Be", "share": 25}, "added_cations_1e14_per_cm2": {"Be": 1.81, "Ti": 5.44}, "method": "Learned potentials made this structure. NEP89 quenched the two films, and PET-MAD relaxed them, and then, with every mass set to 25 u, melted the middle of the stack at 5000 K, held it at 3200 K for 4.5 ps, cooled it to 1400 K in 9 ps and then to 100 K, and relaxed it. r²SCAN at 500 eV (PAW, Γ point, dipole correction) then relaxed it for up to 12 steps, towards 0.12 eV/Å. Atoms tagged 0 stayed where the potentials put them, and those tagged 2 moved as one body. The undoped stacks' and crystalline oxides' values were calculated beforehand in the DFT code, with the same PAW files. A threshold shift is the vacuum step of a blank, which is the same stack with a layer of HfO₂, less this stack's.", "check_against_measurements": "This method missed its check: for six elements, differences between mean shifts were 0.32 V off, where 0.25 was allowed and predicting no change gives 0.44. That supports a large change's direction, and not its size. The other quantities are unchecked. No measured shift was compared for Be. Measured with Ti alone, in other stacks: about +0.25 V for 1 nm of its oxide (Maeng et al., Applied Physics Letters 96, 082905, 2010).", "limits": "There is no silicon channel, gate metal or fixed charge, and the layer was put at the interface by hand. The potentials have no explicit long-range electrostatics. PET-MAD's energies favour large dipoles more than r²SCAN's do, so it probably exaggerates differences between layers. The slab's free faces can set its gap. The melt's height is fixed by an assumed volume for each oxide, which the added thickness mostly repeats.", "note": "This is one small glass. Its step scatters from glass to glass by 0.6 to 1.2 V, depending on the layer, so only the mean of many is a prediction. A state's shares are as the DFT code divides it among the atoms, and another division would give other shares.", "zero_of_the_shifts": "The blank only adds HfO₂ to HfO₂, which should shift nothing, yet its vacuum step lies 0.26 ± 0.05 V from that of the stack with no layer, for an unknown cause. So the zero of these shifts is unsure by about that much, and those from the blank were mostly more negative than the measured ones. This layer's mean shift is negative from the blank and positive from the stack with no layer, so the calculation doesn't show which way it moves a threshold.", "threshold_shift_of_all_cells_V": {"mean": -0.066, "standard_error": 0.066, "cells": 126, "mean_from_the_stack_with_no_layer": 0.199}, "r2SCAN": {"vacuum_step_hafnia_less_silica_eV": -2.157, "slab_gap_eV": 3.61, "highest_filled_state_shares": {"O": 0.95, "Si": 0.03, "Hf": 0.0, "Be": 0.02, "Ti": 0.0}, "lowest_empty_state_shares": {"O": 0.23, "Si": 0.01, "Hf": 0.03, "Be": 0.0, "Ti": 0.73}, "threshold_shift_V": 0.512, "largest_force_left_eV_per_angstrom": 0.191, "dopants": {"Be": {"effective_coordination_number": 2.75, "oxygen_bond_angstrom": 1.554, "share_of_its_oxygens_on_Si": 0.5, "share_of_its_oxygens_on_Hf": 0.33}, "Ti": {"effective_coordination_number": 4.09, "oxygen_bond_angstrom": 1.842, "share_of_its_oxygens_on_Si": 0.55, "share_of_its_oxygens_on_Hf": 0.27}}, "Si_O_Si_bridges": 41, "oxygens_on_one_Si": 14, "O_O_bonds": 0}, "structure_from_the_learned_potentials": {"cell_angstrom": [10.5, 10.5, 29.0], "elements": "O O O O O O Si Si Si O O O Si O Si Si Si Si O O O O O Si O O O Si O O Si O O O Si O O O Si O O Si O O O O O Si Si O Si O O O O O Si O O Si O Si O Si Si Si O O Si O O O O Hf Hf O Hf Hf O O Hf O O O Hf O O O O O O O Hf O Hf O O O O O Hf Hf O O O Hf Hf Hf O Hf O Hf O O O Hf O Hf O O O O O Hf O O O O O Hf O O Hf O Hf O O O Hf O O Hf Hf O O O O O Be Ti O O O Ti O O O Be Ti Ti O Ti O O O Ti", "tags": "1100110000001101000110000111010110110110110000010000101110000101010101111222211212222121212221212122212221121111211212122121111222121111111122121111111111111111111111", "positions_angstrom": [[2.009, 3.609, 15.959], [3.167, 6.667, 11.163], [2.245, 6.961, 6.183], [9.739, 0.756, 5.396], [3.144, 2.083, 11.348], [7.912, 10.045, 9.608], [4.377, 3.445, 6.964], [8.325, 4.834, 6.744], [2.793, 5.748, 7.111], [3.972, 4.904, 6.332], [1.731, 2.239, 9.034], [9.006, 8.667, 5.724], [5.862, 10.219, 12.462], [4.908, 0.918, 13.001], [6.05, 4.673, 8.972], [9.204, 9.841, 10.612], [5.438, 9.182, 6.8], [8.047, 7.608, 6.521], [8.058, 1.578, 7.167], [2.743, 4.409, 10.186], [3.939, 6.543, 13.727], [2.16, 9.079, 7.933], [0.265, 2.458, 6.973], [9.608, 6.411, 8.755], [4.755, 3.789, 8.524], [7.063, 4.155, 10.161], [1.912, 5.14, 13.17], [3.335, 1.185, 12.675], [3.973, 8.956, 6.125], [8.653, 3.163, 11.95], [6.451, 1.424, 7.044], [5.245, 8.812, 12.936], [4.784, 3.292, 15.096], [10.213, 9.863, 7.603], [9.928, 2.192, 12.032], [0.654, 2.904, 11.248], [1.187, 9.284, 5.526], [5.243, 5.802, 9.836], [6.195, 3.64, 14.343], [9.506, 5.06, 7.857], [9.391, 6.204, 10.299], [2.683, 6.483, 12.691], [5.422, 9.258, 8.443], [1.712, 4.614, 7.583], [3.032, 2.526, 6.85], [6.487, 8.022, 6.394], [5.645, 2.652, 6.332], [3.604, 5.791, 9.888], [9.346, 2.083, 6.307], [3.34, 6.514, 8.423], [2.411, 8.58, 6.397], [6.914, 4.845, 7.591], [7.191, 2.418, 14.743], [8.411, 7.38, 8.13], [2.506, 10.296, 12.459], [9.49, 0.695, 11.485], [2.083, 2.941, 10.474], [0.404, 7.352, 8.526], [8.251, 6.157, 5.807], [1.647, 2.975, 7.605], [6.047, 0.08, 6.241], [1.889, 9.215, 13.513], [5.942, 1.275, 8.577], [7.485, 4.276, 11.747], [10.173, 9.781, 5.982], [6.281, 10.337, 9.367], [8.738, 3.546, 5.823], [5.708, 10.333, 10.857], [0.667, 8.96, 8.547], [6.227, 3.822, 12.714], [2.781, 1.892, 14.019], [7.353, 10.278, 13.085], [6.879, 5.003, 14.94], [1.975, 4.444, 22.072], [8.972, 4.438, 22.078], [0.223, 0.303, 21.78], [0.228, 7.028, 23.173], [7.255, 8.165, 19.485], [5.516, 9.46, 19.949], [7.226, 5.553, 21.793], [0.142, 3.027, 19.481], [7.226, 0.304, 21.787], [5.477, 5.884, 23.604], [0.207, 3.024, 21.589], [3.724, 1.775, 23.173], [7.172, 4.19, 18.003], [1.973, 0.635, 23.59], [10.431, 1.947, 13.567], [5.472, 3.072, 23.557], [2.018, 9.45, 19.942], [1.983, 8.328, 23.536], [3.742, 8.277, 21.584], [0.219, 1.776, 23.172], [9.911, 4.816, 14.318], [3.733, 7.03, 23.172], [8.898, 4.257, 19.966], [8.979, 8.325, 23.55], [5.457, 6.934, 19.813], [1.979, 5.888, 23.596], [1.967, 3.074, 23.539], [5.478, 9.689, 22.068], [0.154, 8.415, 19.441], [8.975, 0.63, 23.598], [3.728, 0.304, 21.778], [5.483, 8.326, 23.548], [7.291, 2.736, 19.448], [5.413, 0.196, 18.316], [5.478, 4.439, 22.081], [2.982, 9.07, 14.722], [3.68, 2.829, 19.419], [2.066, 4.198, 19.884], [5.448, 5.474, 18.409], [5.47, 0.629, 23.596], [6.847, 9.263, 17.771], [1.505, 6.102, 16.059], [7.222, 1.776, 23.18], [5.4, 1.654, 19.716], [8.974, 9.689, 22.071], [1.659, 7.742, 12.89], [8.981, 5.882, 23.602], [3.732, 3.025, 21.592], [6.973, 6.774, 17.82], [3.73, 5.552, 21.788], [2.068, 0.107, 17.966], [3.822, 4.154, 17.916], [1.805, 1.748, 19.14], [8.498, 7.769, 14.188], [8.966, 3.073, 23.556], [7.22, 3.022, 21.595], [1.976, 9.694, 22.064], [0.44, 9.519, 17.843], [0.224, 5.55, 21.787], [3.635, 7.994, 19.444], [3.753, 9.432, 18.001], [8.081, 1.477, 16.137], [9.114, 7.028, 19.214], [8.892, 9.396, 19.985], [3.894, 1.485, 17.505], [2.11, 5.415, 17.875], [1.708, 6.986, 19.146], [0.222, 8.275, 21.587], [7.23, 7.03, 23.179], [8.809, 5.442, 18.062], [7.232, 8.274, 21.59], [0.172, 9.504, 9.987], [3.837, 6.629, 17.892], [5.724, 7.994, 15.706], [5.43, 4.172, 19.956], [6.61, 8.004, 16.889], [8.456, 5.88, 14.587], [7.987, 5.755, 12.339], [6.889, 1.474, 17.715], [8.994, 6.177, 16.268], [1.15, 4.872, 14.816], [8.929, 8.571, 11.68], [9.892, 2.12, 16.255], [8.974, 10.466, 15.217], [8.755, 6.856, 11.475], [3.282, 2.387, 15.714], [8.868, 9.335, 13.587], [1.774, 0.853, 16.098], [0.219, 0.958, 15.061], [9.085, 1.861, 19.19], [0.164, 4.514, 18.054], [0.401, 9.739, 13.949], [4.533, 8.095, 14.421]]}, "structure_after_r2SCAN": {"cell_angstrom": [10.5, 10.5, 29.0], "elements": "O O O O O O Si Si Si O O O Si O Si Si Si Si O O O O O Si O O O Si O O Si O O O Si O O O Si O O Si O O O O O Si Si O Si O O O O O Si O O Si O Si O Si Si Si O O Si O O O O Hf Hf O Hf Hf O O Hf O O O Hf O O O O O O O Hf O Hf O O O O O Hf Hf O O O Hf Hf Hf O Hf O Hf O O O Hf O Hf O O O O O Hf O O O O O Hf O O Hf O Hf O O O Hf O O Hf Hf O O O O O Be Ti O O O Ti O O O Be Ti Ti O Ti O O O Ti", "tags": "1100110000001101000110000111010110110110110000010000101110000101010101111222211212222121212221212122212221121111211212122121111222121111111122121111111111111111111111", "positions_angstrom": [[1.714, 3.917, 15.65], [3.135, 6.76, 11.108], [2.245, 6.961, 6.183], [9.739, 0.756, 5.396], [3.278, 2.139, 11.163], [7.86, 10.067, 9.602], [4.377, 3.445, 6.964], [8.325, 4.834, 6.744], [2.793, 5.748, 7.111], [3.972, 4.904, 6.332], [1.731, 2.239, 9.034], [9.006, 8.667, 5.724], [5.667, 10.27, 12.391], [4.669, 0.876, 13.034], [6.05, 4.673, 8.972], [9.167, 9.884, 10.586], [5.438, 9.182, 6.8], [8.047, 7.608, 6.521], [8.058, 1.578, 7.167], [2.723, 4.474, 10.175], [3.575, 6.687, 13.728], [2.16, 9.079, 7.933], [0.265, 2.458, 6.973], [9.608, 6.411, 8.755], [4.755, 3.789, 8.524], [7.001, 4.131, 10.185], [1.502, 5.42, 12.957], [3.191, 1.325, 12.541], [3.973, 8.956, 6.125], [8.745, 3.329, 11.828], [6.451, 1.424, 7.044], [5.083, 8.819, 12.778], [4.675, 3.311, 15.037], [10.213, 9.863, 7.603], [9.916, 2.257, 11.959], [0.742, 2.881, 11.281], [1.187, 9.284, 5.526], [5.247, 5.822, 9.829], [6.167, 3.617, 14.44], [9.506, 5.06, 7.857], [9.341, 6.253, 10.303], [2.437, 6.678, 12.556], [5.422, 9.258, 8.443], [1.712, 4.614, 7.583], [3.032, 2.526, 6.85], [6.487, 8.022, 6.394], [5.645, 2.652, 6.332], [3.61, 5.834, 9.884], [9.346, 2.083, 6.307], [3.34, 6.514, 8.423], [2.411, 8.58, 6.397], [6.914, 4.845, 7.591], [7.182, 2.53, 15.108], [8.411, 7.38, 8.13], [2.171, 10.574, 12.329], [9.436, 0.777, 11.414], [2.119, 2.985, 10.427], [0.404, 7.352, 8.526], [8.251, 6.157, 5.807], [1.647, 2.975, 7.605], [6.047, 0.08, 6.241], [1.603, 9.429, 13.332], [5.942, 1.275, 8.577], [7.455, 4.295, 11.752], [10.173, 9.781, 5.982], [6.243, 10.354, 9.36], [8.738, 3.546, 5.823], [5.572, 10.434, 10.801], [0.667, 8.96, 8.547], [6.337, 3.678, 12.8], [2.615, 2.28, 13.7], [7.157, 10.464, 12.974], [6.619, 5.137, 14.889], [1.408, 5.134, 21.86], [8.406, 5.128, 21.866], [-0.343, 0.993, 21.569], [-0.338, 7.718, 22.962], [6.746, 8.894, 19.294], [5.032, 10.146, 19.723], [6.66, 6.243, 21.582], [-0.414, 3.675, 19.245], [6.66, 0.994, 21.575], [4.911, 6.574, 23.393], [-0.359, 3.714, 21.378], [3.158, 2.465, 22.961], [6.594, 4.953, 17.845], [1.407, 1.325, 23.378], [10.243, 2.058, 13.543], [4.905, 3.762, 23.346], [1.46, 10.154, 19.73], [1.417, 9.018, 23.325], [3.176, 8.967, 21.373], [-0.347, 2.466, 22.96], [9.557, 5.024, 14.324], [3.167, 7.72, 22.961], [8.347, 4.856, 19.765], [8.412, 9.015, 23.338], [4.911, 7.633, 19.618], [1.413, 6.578, 23.384], [1.4, 3.764, 23.328], [4.912, 10.38, 21.857], [-0.377, 9.103, 19.242], [8.408, 1.32, 23.386], [3.161, 0.994, 21.567], [4.917, 9.016, 23.336], [6.673, 3.463, 19.209], [4.868, 0.931, 18.151], [4.911, 5.129, 21.869], [2.709, 9.296, 14.519], [3.117, 3.519, 19.209], [1.498, 4.879, 19.688], [4.906, 6.208, 18.209], [4.903, 1.319, 23.384], [6.502, 10.068, 17.478], [1.108, 6.495, 15.85], [6.656, 2.466, 22.968], [4.816, 2.339, 19.592], [8.408, 10.379, 21.859], [1.473, 7.995, 12.609], [8.415, 6.572, 23.39], [3.166, 3.715, 21.38], [6.522, 7.524, 17.704], [3.164, 6.242, 21.576], [1.54, 0.782, 17.789], [3.279, 4.876, 17.746], [1.231, 2.428, 18.958], [8.043, 7.974, 14.043], [8.399, 3.763, 23.344], [6.654, 3.713, 21.383], [1.41, 10.384, 21.853], [-0.113, 10.188, 17.617], [-0.342, 6.24, 21.576], [3.091, 8.684, 19.235], [3.23, 10.115, 17.832], [7.95, 1.514, 16.58], [8.619, 7.715, 19.078], [8.348, 10.131, 19.76], [3.333, 2.157, 17.448], [1.584, 6.098, 17.741], [1.156, 7.693, 18.964], [-0.344, 8.965, 21.376], [6.664, 7.72, 22.968], [8.28, 6.119, 17.921], [6.666, 8.964, 21.378], [0.135, 9.515, 9.978], [3.28, 7.346, 17.706], [5.355, 8.397, 15.6], [4.874, 4.868, 19.746], [6.272, 8.707, 16.693], [8.096, 6.096, 14.462], [7.814, 5.845, 12.288], [6.295, 2.211, 17.6], [8.57, 6.662, 16.119], [0.819, 5.193, 14.641], [8.83, 8.65, 11.66], [9.779, 2.178, 16.343], [8.681, 10.626, 15.234], [8.644, 6.949, 11.428], [2.961, 2.68, 15.417], [8.603, 9.514, 13.558], [1.638, 1.101, 15.793], [-0.098, 1.069, 15.015], [8.512, 2.542, 18.696], [-0.358, 5.16, 17.881], [0.116, 9.842, 13.869], [4.223, 8.29, 14.27]]}, "run_times": ["melt and quench of 2 cells with the learned potential PET-MAD, 64 runs (166 atoms): 2,324 to 5,666 s each on 4 vCPUs (AMD EPYC, Intel Xeon).", "r²SCAN relaxation, 128 runs (166 atoms): 115 to 806 s each on 16 vCPUs (AMD EPYC, Intel Xeon).", "HSE06 single point, 4 runs (166 atoms): 637 to 804 s each on 16 vCPUs (AMD EPYC, Intel Xeon)."]}